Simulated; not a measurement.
{"formula": "Na3Cu2IrO6", "space_group": "C2/m", "property": "Bader charges", "method": {"name": "r²SCAN+U (U = 3 eV on Cu), with Bader's analysis of the density", "program": "our DFT code", "known_error": "In our tests on over 100 crystals, our DFT code's and VASP's mean charges of an element differed by 0.01 e in the median, and by about 0.3 e at most, in perchlorates, where our DFT code's match a calculation with all the electrons."}, "notes": ["Sites are numbered by element in the order of the structure's list, and are given only where an element's atoms differ by 0.05 e or more.", "A range is over the atoms of one site, which the magnetic order or its distortion makes unlike.", "A Bader charge is not an oxidation state: in a salt it's usually smaller, and in an alloy it also counts how the atoms share the space.", "Our own script averages the atoms' charges, and gives any maximum of the density on a bond between two like atoms of a non-metal or metalloid to those atoms.", "The values leave out spin–orbit coupling.", "The remaining notes are on the crystal's structure and ground state.", "The magnetic orders were compared without spin–orbit coupling, which is strong on Ir, and can change which is lowest.", "r²SCAN+U can choose the wrong magnetic order, or give one to a crystal that really has none.", "Where Cu is beyond divalent, the gap and the moments can be false: r²SCAN with a U gave both to LaCuO₃, whose films are paramagnetic metals (Wang et al., arXiv:2504.07369, 2025)."], "caution": "The crystal's structure or ground state is in some doubt; see the notes after the results.", "values": {"mean_charges_e": {"Na": 0.87, "Cu": 1.17, "Ir": 1.97, "O": -1.15}, "charges_of_unlike_sites_e": {"O1": -1.15, "O2": {"from": -1.18, "to": -1.12}}, "mean_basin_volumes_Å3": {"Na": 7.6, "Cu": 9.7, "Ir": 11.6, "O": 12.8}}, "structure": {"cell": {"a": 5.638, "b": 8.87, "c": 5.67, "beta": 112.95}, "sites": [["Na", "2a", 0, 0, 0], ["Na", "4g", 0, 0.3301, 0], ["Cu", "4h", 0, 0.1662, 0.5], ["Ir", "2d", 0, 0.5, 0.5], ["O", "4i", 0.2472, 0, 0.6771], ["O", "8j", 0.2066, 0.3368, 0.7183]], "relaxed_in": "r²SCAN+U (U = 3 eV on Cu)", "starting_structure": "a calculated one, made by putting other elements into a structure from the Materials Project or the Crystallography Open Database and relaxing it with the learned potential PET-OMat"}, "ground_state": {"method": "r²SCAN+U", "program": "our DFT code", "energy_above_hull_meV_per_atom": 29, "magnetic_order": "antiferromagnetic"}, "notes_on_the_results": {"notes": ["The remaining notes are on the crystal's structure and ground state.", "In its magnetic order, a distortion strains the crystal by up to 0.8% and shifts atoms by up to 0.06 Å, which is averaged out in the structure that is given.", "The crystal has moments on Ir, which has no U, and in our tests on such compounds the gap in r²SCAN+U was typically a third of HSE06's."]}, "run_times": {"this_property": ["Our DFT code, r²SCAN+U single point with Bader charges (24 atoms, 180 k-points, spin-polarised): 1.9 min on 16 vCPUs (Intel Xeon)."]}}